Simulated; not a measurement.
{"formula": "Na2TiWO6", "space_group": "P4mm", "property": "relaxed structure and formation energy", "method": {"name": "r²SCAN", "program": "dft", "known_error": "On oxides and halides in our tests, it missed measured formation enthalpies by 0.07 eV per atom and volumes by 1% on average. Its competing phases and elements may have used any of our builds. Put on one zero, their energies agreed within 0.13 meV per atom in nine of ten, but about one magnetic run in fifty ended in another state."}, "notes": ["A learned potential took the relaxation's first steps, and DFT finished it. No distortion of lower symmetry was looked for, except any that an order of spins or orbitals brings, so the crystal may be unstable against one.", "The values with spin–orbit coupling rest on a further run, with no atom moved. All the others leave it out.", "The hull is built from a list of measured and predicted phases of these elements, in the same method. Most of those were relaxed by a learned potential and then loosely by DFT, which in a few left the potential's cell as it was.", "In our tests the cohesive energies of 22 transition metals missed by 0.4 eV per atom on average, and a compound carries its elements' errors in proportion.", "A label such as O1 counts that element's sites, in the structure's order.", "The formation energy is relative to bcc Na, ω-Ti (lower in r²SCAN than its usual form), bcc W and O₂ molecules.", "Our list of phases has no other structure of this formula, so none was compared.", "The gap in r²SCAN is typically 20 to 30% too narrow, by our tests."], "structure": {"cell": {"a": 5.42, "c": 3.96}, "sites": [["Na", "2c", 0.5, 0, 0], ["Ti", "1a", 0, 0, 0.5217], ["W", "1b", 0.5, 0.5, 0.5221], ["O", "1a", 0, 0, 0.0795], ["O", "1b", 0.5, 0.5, 0.066], ["O", "4d", 0.2555, 0.2555, 0.5758]], "relaxed_in": "r²SCAN", "before_relaxation": {"source": "a calculated one from the Alexandria database", "space_group": "P4mm", "cell": {"a": 5.521, "c": 3.955}, "sites": [["Na", "2c", 0.5, 0, 0], ["Ti", "1a", 0, 0, 0.4957], ["W", "1b", 0.5, 0.5, 0.5255], ["O", "1a", 0, 0, 0.0486], ["O", "1b", 0.5, 0.5, 0.0388], ["O", "4d", 0.254, 0.254, 0.5439]]}}, "values": {"formation_energy_eV_per_atom": -2.598, "energy_above_hull_meV_per_atom": 38, "cohesive_energy_eV_per_atom": 5.78, "band_gap_eV": 1.94, "gap_is_direct": false, "least_direct_gap_eV": 1.96, "density_g_per_cm3": 5.33, "volume_Å3_per_atom": 11.63, "magnetic_order": "none", "formation_energy_with_spin_orbit_eV_per_atom": -2.592, "band_gap_with_spin_orbit_eV": 1.93, "least_direct_gap_with_spin_orbit_eV": 1.94, "dimensions_of_bonding": 3, "is_polar": true, "nearest_neighbours_Å": {"Ti–O": 1.75, "W–O": 1.81, "Na–O": 2.55}, "neighbours": {"Na": "12 O at 2.55 to 2.98 Å [NaO₁₂ cuboctahedron]", "Ti": "6 O (1 at 1.75, 4 at 1.97 and 1 at 2.21 Å) [TiO₆ octahedron, uneven bonds, angles 84 to 96°]", "W": "6 O (1 at 1.81, 4 at 1.89 and 1 at 2.15 Å) [WO₆ octahedron, uneven bonds, angles 84 to 96°]", "O1": "2 Ti at 1.75 and 2.21 Å (180° apart) and 4 Na at 2.73 Å", "O2": "2 W at 1.81 and 2.15 Å (180° apart) and 4 Na at 2.72 Å", "O3": "1 W at 1.89 Å, 1 Ti at 1.97 Å (W–O–Ti 167°) and 4 Na (2 at 2.55 and 2 at 2.98 Å)"}, "shortest_distances_of_other_pairs_Å": {"Na–W": 3.31, "Na–Ti": 3.31, "Na–Na": 3.83, "Ti–W": 3.83, "Ti–Ti": 3.96, "W–W": 3.96}, "lowest_mixture_of_other_formulas": [{"formula": "Na2WO4", "space_group": "Fd-3m", "share_of_atoms": 0.7, "formation_energy_eV_per_atom": -2.339, "structure_is_from": "the Materials Project"}, {"formula": "TiO2", "space_group": "I4_1/amd", "share_of_atoms": 0.3, "formation_energy_eV_per_atom": -3.326, "structure_is_from": "the Materials Project"}], "energy_above_that_mixture_meV_per_atom": 38}, "notes_on_the_results": {"notes": ["Through its 12 O, Na shares faces with 6 Na, 4 Ti and 4 W, and corners with 12 Na. Through its 6 O, Ti shares faces with 8 Na, and corners with 2 Ti (Ti–O–Ti 180°) and 4 W. Through its 6 O, W shares faces with 8 Na, and corners with 4 Ti and 2 W (W–O–W 180°).", "The TiO₂ in the mixture lies 14 meV per atom below its usual form, which is in space group P4_2/mnm (COD 9001681).", "No moments survive from a start with parallel spins.", "The band gap is indirect, from Z to Γ. The least direct gap lies at Γ."]}, "run_times": {"relaxation_and_ground_state": ["The learned potential PET-MAD, first guess at the structure, which DFT may not use (10 atoms): 8 s on 4 vCPUs (AMD EPYC).", "r²SCAN single point, 3 runs (10 atoms): from 6 s (48 k-points) to 13 s (72 k-points, spin-polarised) on 4 vCPUs (Intel Xeon), summing to 31 s.", "r²SCAN relaxation (10 atoms, 72 k-points, 6 steps): 14 s on 4 vCPUs (Intel Xeon).", "r²SCAN single point with band energies, 2 runs (10 atoms, 72 k-points): 8 s (bands at 6 k-points) and 16 s (bands at 58 k-points) on 4 vCPUs (Intel Xeon).", "r²SCAN+SOC single point with band energies (10 atoms, 48 k-points, bands at 8 k-points): 12 s on 4 vCPUs (Intel Xeon).", "Together these used 5.9 vCPU-minutes."]}}